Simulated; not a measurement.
{"formula": "CrAl2", "space_group": "Pnma", "property": "surface energy and work function", "of": {"face": "(0 0 1)", "terminations": ["Al, with Al at 0.13 Å beneath it as cut", "Cr, with Al at 0.14 Å beneath it as cut"]}, "method": {"name": "r²SCAN on a slab", "program": "dft", "known_error": "In our r²SCAN tests on four faces of Fe and Ni, work functions were 0.25 to 1.0 eV too low, and Fe's mean surface energy matched measurement; other magnets' are untested."}, "notes": ["The slab was started in the crystal's magnetic order, and no other was tried at the face.", "The surface stress is rough: in our test on one face of a metal, it went from 0.8 to 1.9 N/m with the mesh and the thickness.", "The moments are sizes, for each element's outermost atoms, however deep those lie. Each is within a sphere whose radius is about 0.4 of its atom's shortest bond, so a change in that bond at the face changes the value by that alone.", "The cut breaks 33.1 Cr–Al (2.67 to 2.82 Å) and 23.6 Al–Al (2.72 to 2.82 Å) bonds per nm², for the two new faces together.", "The slab's two sides differ, so its energy and stress are their means, and any pair of numbers is in the order of the terminations.", "The slab is bare and stoichiometric. A learned potential (PET-OMat) chose its cut and starting positions, from which r²SCAN relaxed it, with its middle held. A reconstruction may have been missed, and no other thickness was tried.", "The remaining notes are on the crystal's structure and ground state.", "r²SCAN puts the magnetic metals Cr, Fe and Co too low in energy beside many of their compounds, so one that has been made can seem unstable, most of all where that element is among its competing phases.", "r²SCAN can give a metal moments that are too large, or that the real one lacks, and can choose the wrong order.", "r²SCAN's large moments on Cr made several metals' volumes over 5% too large in our tests."], "values": {"mean_surface_energy_J_per_m2": 1.53, "work_function_eV": [4.05, 4.11], "mean_tensile_surface_stress_averaged_over_directions_N_per_m": 0.9, "outer_atoms_move_out_from_slab_middle_A": [{"Al": -0.08}, {"Cr": -0.08}], "moment_within_spheres_of_topmost_atoms_μB": [{"Cr": 3.11}, {"Cr": 3.65}], "their_moment_within_spheres_in_the_crystal_μB": [{"Cr": 2.95}, {"Cr": 2.95}]}, "structure": {"cell": {"a": 5.493, "b": 3.855, "c": 8.367}, "sites": [["Cr", "4c", 0.1218, 0.25, 0.0942], ["Al", "4c", 0.1276, 0.25, 0.7577], ["Al", "4c", 0.1281, 0.25, 0.4228]], "relaxed_in": "r²SCAN", "starting_structure": "a calculated one from the Alexandria database", "slab": {"atoms": 24, "thickness_A": 16.7, "surface_cell": {"a": 3.85, "b": 5.49, "gamma": 90.0}}}, "ground_state": {"method": "r²SCAN", "program": "dft", "energy_above_hull_meV_per_atom": 64, "magnetic_order": "antiferromagnetic"}, "notes_on_the_results": {"notes": ["Another cut of this face gives 1.69 J/m², as the mean of its two sides.", "Another cut of this face gives 1.68 J/m²."]}, "run_times": {"this_property": ["The learned potential PET-OMat, first guess at the structure, which DFT may not use (12 atoms): 13 s on 4 vCPUs (Intel Xeon).", "The learned potential PET-OMat, screening and relaxations of candidate slabs, 3 runs (at most 96 atoms): from 47 s (1 face) to 3.9 min (15 faces) on 16 vCPUs (AMD EPYC), summing to 5.8 min.", "r²SCAN relaxation in a fixed cell, 5 runs (spin-polarised, cell with vacuum): from 87 s (24 atoms, 70 k-points, 5 steps) to 6.0 min (60 atoms, 21 k-points, 5 steps) on 16 vCPUs (Intel Xeon), summing to 16 min.", "r²SCAN single point, 9 runs (spin-polarised): from 48 s (12 atoms, 1,200 k-points) to 5.7 min (48 atoms, 80 k-points, cell with vacuum) on 16 vCPUs (Intel Xeon), summing to 19 min.", "Together these used 11 vCPU-hours.", "These runs were for 5 cuts of its faces together."]}}